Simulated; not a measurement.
{"series": "Ru(PF3)2* → Ru(PF3)* + PF3* on CsCl-type RuSi(110)", "what_changes": "the layer that covers the face", "about": "These values are gathered from the members' own records, and the series may have further members that aren't given here. A pair of members is compared in the methods that have both. The methods disagree on it if two put it in opposite orders, each by more than any stated margin, and it's otherwise too close to tell if one is within that margin. Signs are counted likewise. A percentage is null where the mean size is within the margin. Agreement between methods doesn't show that they're right.", "quantities": [{"quantity": "the top above the reactants, in eV", "methods_and_checks": ["Plane-wave PAW DFT. rev-vdW-DF2 made the structures and vibrations, from starts that learned potentials proposed, and r²SCAN+rVV10, optB88-vdW and RPBE are single points on those structures. optB88-vdW is close kin to rev-vdW-DF2, so their agreement shows little. RPBE has no dispersion, so it binds large fragments too weakly, to the slab and to each other. A star marks what is adsorbed. Energies are electronic, with no zero-point energy unless they say so. PET-MAD ran with D3 dispersion. A covered cell keeps its whole layer, and no barrier to getting through that is counted. Against 15 barriers of small molecules on Ru, Rh, Ir and NiAl, derived from measurements (three are those of functionals that match molecular beams, one of them RPBE), the mean absolute error was 0.41 eV (46% of the mean size) in rev-vdW-DF2, 0.50 (55%) in r²SCAN+rVV10, 0.35 (39%) in optB88-vdW and 0.16 (18%) in RPBE. On average rev-vdW-DF2 put the 7 from the gas 0.56 eV (77%) too low, the 5 splittings on the surface 0.29 eV (31%) too low and the 3 recombinations 0.28 eV (22%) too high. In rev-vdW-DF2, 29 differences between them of over 0.2 eV (0.87 on average) were 58% off, and 86% had the right sign. So rev-vdW-DF2 missed our pass mark (0.2 eV and 25%, with differences under 50% off and 85% right in sign). RPBE met it. Trends between faces are barely tested. No measured case had a halogen, a precursor or a large ligand, or was on Mo or a silicide. That check is of clean faces. Among spectators only two values were checked, water's binding among O on Ru and CO's barrier to burning among O on Rh (with 0.44 of a layer, against the measured 0.5), and the mean absolute error was 0.18 eV (20% of the mean size) in rev-vdW-DF2, 0.33 (37%) in r²SCAN+rVV10, 0.18 (21%) in optB88-vdW and 0.27 (30%) in RPBE. These are too few for a pass."], "members": [{"member": "none", "note": "The Ru–F distance is already 2.56 Å in the minimum before this saddle, which is past what counts as a bond. ", "r²SCAN+rVV10": 1.45, "optB88-vdW": 1.25, "RPBE": 1.26}, {"member": "P*, 6 in the cell, or 6.2 a nm²", "note": "Its own record lists doubts. ", "rev-vdW-DF2": 1.19, "r²SCAN+rVV10": 1.35, "optB88-vdW": 1.16, "RPBE": 0.94}, {"member": "Si*, 14 in the cell, or 14.4 a nm²", "note": "Its own record lists doubts. ", "rev-vdW-DF2": 1.64, "r²SCAN+rVV10": 1.62, "optB88-vdW": 1.85, "RPBE": 1.49}]}]}